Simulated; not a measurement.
{"formula": "YMn2SiN", "space_group": "Cmcm", "property": "pair of antisites", "of": {"defect": "Mn and Si on each other's sites", "charge": 0}, "method": {"name": "r²SCAN supercell, relaxed in a fixed cell", "program": "dft", "known_error": "It wasn't checked against measurement; in our tests larger cells changed it by up to 0.52 eV, and may change it by more where the two atoms aren't neighbours or leave their sites."}, "notes": ["Two nearby atoms of unlike elements, from among Mn, Si and Y, were exchanged in an antiferromagnetic supercell of 80 atoms that repeats every 10.0 Å, and all atoms were relaxed in the fixed cell.", "The remaining notes are on the crystal's structure and ground state.", "r²SCAN can give a metal moments that are too large, or that the real one lacks, and can choose the wrong order."], "structure": {"cell": {"a": 3.497, "b": 11.38, "c": 7.136}, "sites": [["Y", "4c", 0, 0.4641, 0.25], ["Mn", "8f", 0, 0.1616, 0.0518], ["Si", "4c", 0, 0.7375, 0.25], ["N", "4a", 0, 0, 0]], "relaxed_in": "r²SCAN", "starting_structure": "a calculated one from the Alexandria database"}, "values": {"energy_to_exchange_two_nearby_atoms_eV": 2.42}, "ground_state": {"method": "r²SCAN", "program": "dft", "energy_above_hull_meV_per_atom": 88, "magnetic_order": "antiferromagnetic"}, "notes_on_the_results": {"notes": ["The cheapest pair that stays exchanged is Mn–Si (2.44 Å), whose exchange takes 2.42 eV.", "The mean distance to the atoms that were nearest to each site goes from 1.88 to 1.78 Å with Si on Mn's site (1 N) and from 2.42 to 2.42 Å with Mn on Si's site (1 Si and 5 Mn, which end at 2.35 to 2.50 Å).", "The exchanged atoms' moments: Mn +3.2 μB, against −2.6 on its own site. Each is counted in a sphere whose size follows the atom's shortest bond, so part of a change can come from that. It has a net moment of 8.11 μB.", "A learned potential (PET-OMat) gave DFT its first guesses, and found no other low minimum by pushing the atoms around this pair, leaving aside any in which it goes back. Also relaxed: Mn–Si (2.41 Å), 0.13 eV higher; Si–Y (4.24 Å), 6.97 eV higher; Si–Y (4.68 Å) from its first guess, 7.62 eV higher; Si–Y (4.68 Å) from a pushed guess, 7.70 eV higher. Part of that comparison is only on the relaxation's coarser k-points. Si–Y (3.11 Å) doesn't count, since on relaxing one of the two atoms goes back to its own site. Further pairs were relaxed only with that potential, which puts Mn–Y (3.12 Å) and Mn–Y (3.18 Å) higher, though it can misrank them."]}, "run_times": {"this_property": ["The learned potential PET-OMat, relaxations of a supercell with an antisite pair, 2 runs (80 atoms): 46 s (2 defect positions) and 54 s (5 defect positions) on 16 vCPUs.", "r²SCAN relaxation in a fixed cell, 10 runs (80 atoms, 16 k-points, spin-polarised): from 54 s (4 steps) to 3.8 min (7 steps) on 16 vCPUs, summing to 23 min.", "r²SCAN single point, 6 runs (spin-polarised): from 33 s (20 atoms, 576 k-points) to 11 min (80 atoms, 144 k-points) on 16 vCPUs (AMD EPYC), summing to 27 min.", "r²SCAN single point (20 atoms, 64 k-points, spin-polarised): 34 s on 4 vCPUs (Intel Xeon).", "Together these used 14 vCPU-hours.", "Its runs, timed or not, include those on the perfect crystal."]}}